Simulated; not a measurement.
{"formula": "ZnS", "space_group": "P6_3mc", "property": "Raman spectrum", "method": {"name": "harmonic modes at Γ, from force constants, Born charges and Raman tensors by perturbation theory in r²SCAN, with Placzek's formula for a powder's areas at 532 nm and 300 K, off resonance", "program": "The DFT code, with our own scripts for the modes, their symmetries and their areas", "known_error": "In our tests on 40 insulators, half of 110 measured Raman lines were met within 1.4%, and nine in ten within 7%; the line of largest area was the one that is measured strongest in 8 of 10 crystals (whose spectra we took from memory), and no efficiency was set against a measured one."}, "notes": ["Strongest means of largest area. Widths aren't calculated, and a narrow line may stand taller.", "Only a few kinds of bond are examined in naming a mode's motion, so it may also stretch others.", "Polar modes are given at their transverse frequencies, with only the Raman area that is scattered within about 15 cm⁻¹ of those. Their longitudinal and oblique waves scatter at other frequencies, and are left out of the lines, the total and the shares.", "The remaining notes are on the crystal's structure and ground state.", "The gap in r²SCAN is typically 20 to 30% too narrow, by our tests."], "caution": "Some of these results are doubtful; see the notes after them.", "structure": {"cell": {"a": 3.811, "c": 49.799}, "sites": [["Zn", "2a", 0, 0, 0], ["Zn", "2a", 0, 0, 0.1252], ["Zn", "2a", 0, 0, 0.3126], ["Zn", "2b", "1/3", "2/3", 0.0626], ["Zn", "2b", "1/3", "2/3", 0.2501], ["Zn", "2b", "1/3", "2/3", 0.4375], ["Zn", "2b", "1/3", "2/3", 0.6876], ["Zn", "2b", "1/3", "2/3", 0.875], ["S", "2a", 0, 0, 0.0469], ["S", "2a", 0, 0, 0.172], ["S", "2a", 0, 0, 0.3594], ["S", "2b", "1/3", "2/3", 0.1095], ["S", "2b", "1/3", "2/3", 0.297], ["S", "2b", "1/3", "2/3", 0.4844], ["S", "2b", "1/3", "2/3", 0.7345], ["S", "2b", "1/3", "2/3", 0.9219]], "relaxed_in": "r²SCAN", "starting_structure": "a measured one from the Crystallography Open Database"}, "values": {"lines_allowed_by_symmetry": 46, "strongest_line_cm-1": 274, "strongest_line_percent_of_area": 40, "strongest_line_efficiency_1e-9_per_cm_per_sr": 15, "total_efficiency_1e-9_per_cm_per_sr": 36, "lines": [{"frequency_cm-1": 18, "symmetry": "E2", "area_percent_of_strongest": null, "kinetic_energy_and_motion": "Zn 68%, S 32%"}, {"frequency_cm-1": 18, "symmetry": "E2", "area_percent_of_strongest": null, "kinetic_energy_and_motion": "Zn 68%, S 32%"}, {"frequency_cm-1": 34, "symmetry": "E1", "area_percent_of_strongest": null, "kinetic_energy_and_motion": "Zn 69%, S 31%"}, {"frequency_cm-1": 34, "symmetry": "E1", "area_percent_of_strongest": null, "kinetic_energy_and_motion": "Zn 69%, S 31%"}, {"frequency_cm-1": 47, "symmetry": "E2", "area_percent_of_strongest": null, "kinetic_energy_and_motion": "Zn 71%, S 29%"}, {"frequency_cm-1": 48, "symmetry": "E2", "area_percent_of_strongest": null, "kinetic_energy_and_motion": "Zn 71%, S 29%"}, {"frequency_cm-1": 57, "symmetry": "E1", "area_percent_of_strongest": "<1", "kinetic_energy_and_motion": "Zn 72%, S 28%"}, {"frequency_cm-1": 58, "symmetry": "E1", "area_percent_of_strongest": "<1", "kinetic_energy_and_motion": "Zn 72%, S 28%"}, {"frequency_cm-1": 64, "symmetry": "E2", "area_percent_of_strongest": "<1", "kinetic_energy_and_motion": "Zn 74%, S 26%"}, {"frequency_cm-1": 65, "symmetry": "E2", "area_percent_of_strongest": 1, "kinetic_energy_and_motion": "Zn 74%, S 26%"}, {"frequency_cm-1": 69, "symmetry": "E1", "area_percent_of_strongest": "<1", "kinetic_energy_and_motion": "Zn 75%, S 25%"}, {"frequency_cm-1": 69, "symmetry": "E1", "area_percent_of_strongest": "<1", "kinetic_energy_and_motion": "Zn 75%, S 25%"}, {"frequency_cm-1": 71, "symmetry": "E2", "area_percent_of_strongest": "<1", "kinetic_energy_and_motion": "Zn 75%, S 25%"}, {"frequency_cm-1": 71, "symmetry": "E2", "area_percent_of_strongest": "<1", "kinetic_energy_and_motion": "Zn 75%, S 25%"}, {"frequency_cm-1": 72, "symmetry": "E1", "area_percent_of_strongest": "<1", "kinetic_energy_and_motion": "Zn 76%, S 24%"}, {"frequency_cm-1": 77, "symmetry": "A1", "area_percent_of_strongest": "<1", "kinetic_energy_and_motion": "Zn 70%, S 30%"}, {"frequency_cm-1": 78, "symmetry": "A1", "area_percent_of_strongest": "<1", "kinetic_energy_and_motion": "Zn 70%, S 30%"}, {"frequency_cm-1": 142, "symmetry": "A1", "area_percent_of_strongest": "<1", "kinetic_energy_and_motion": "Zn 79%, S 21%"}, {"frequency_cm-1": 142, "symmetry": "A1", "area_percent_of_strongest": "<1", "kinetic_energy_and_motion": "Zn 79%, S 21%"}, {"frequency_cm-1": 183, "symmetry": "A1", "area_percent_of_strongest": "<1", "kinetic_energy_and_motion": "Zn 91%"}, {"frequency_cm-1": 183, "symmetry": "A1", "area_percent_of_strongest": "<1", "kinetic_energy_and_motion": "Zn 91%"}, {"frequency_cm-1": 196, "symmetry": "A1", "area_percent_of_strongest": "<1", "kinetic_energy_and_motion": "Zn 97%"}, {"frequency_cm-1": 273, "symmetry": "A1", "area_percent_of_strongest": 57, "kinetic_energy_and_motion": "S 67%, Zn 33%; stretches Zn–S"}, {"frequency_cm-1": 273, "symmetry": "E1", "area_percent_of_strongest": 55, "kinetic_energy_and_motion": "S 67%, Zn 33%; stretches Zn–S"}, {"frequency_cm-1": 274, "symmetry": "E2", "area_percent_of_strongest": 100, "kinetic_energy_and_motion": "S 68%, Zn 32%; stretches Zn–S"}, {"frequency_cm-1": 274, "symmetry": "E2", "area_percent_of_strongest": 12, "kinetic_energy_and_motion": "S 68%, Zn 32%; stretches Zn–S"}, {"frequency_cm-1": 275, "symmetry": "E1", "area_percent_of_strongest": "<1", "kinetic_energy_and_motion": "S 69%, Zn 31%; stretches Zn–S"}, {"frequency_cm-1": 276, "symmetry": "E1", "area_percent_of_strongest": "<1", "kinetic_energy_and_motion": "S 69%, Zn 31%; stretches Zn–S"}, {"frequency_cm-1": 277, "symmetry": "E2", "area_percent_of_strongest": 7, "kinetic_energy_and_motion": "S 71%, Zn 29%; stretches Zn–S"}, {"frequency_cm-1": 278, "symmetry": "E2", "area_percent_of_strongest": "<1", "kinetic_energy_and_motion": "S 71%, Zn 29%; stretches Zn–S"}, {"frequency_cm-1": 280, "symmetry": "E1", "area_percent_of_strongest": "<1", "kinetic_energy_and_motion": "S 72%, Zn 28%; stretches Zn–S"}, {"frequency_cm-1": 281, "symmetry": "E1", "area_percent_of_strongest": "<1", "kinetic_energy_and_motion": "S 72%, Zn 28%; stretches Zn–S"}, {"frequency_cm-1": 282, "symmetry": "E2", "area_percent_of_strongest": 2, "kinetic_energy_and_motion": "S 74%, Zn 26%; stretches Zn–S"}, {"frequency_cm-1": 284, "symmetry": "E2", "area_percent_of_strongest": "<1", "kinetic_energy_and_motion": "S 74%, Zn 26%; stretches Zn–S"}, {"frequency_cm-1": 285, "symmetry": "E1", "area_percent_of_strongest": "<1", "kinetic_energy_and_motion": "S 75%, Zn 25%; stretches Zn–S"}, {"frequency_cm-1": 286, "symmetry": "E1", "area_percent_of_strongest": "<1", "kinetic_energy_and_motion": "S 75%, Zn 25%; stretches Zn–S"}, {"frequency_cm-1": 287, "symmetry": "E2", "area_percent_of_strongest": "<1", "kinetic_energy_and_motion": "S 75%, Zn 25%; stretches Zn–S"}, {"frequency_cm-1": 288, "symmetry": "E2", "area_percent_of_strongest": "<1", "kinetic_energy_and_motion": "S 75%, Zn 25%; stretches Zn–S"}, {"frequency_cm-1": 288, "symmetry": "E1", "area_percent_of_strongest": "<1", "kinetic_energy_and_motion": "S 76%, Zn 24%; stretches Zn–S"}, {"frequency_cm-1": 338, "symmetry": "A1", "area_percent_of_strongest": "<1", "kinetic_energy_and_motion": "S 96%; stretches Zn–S"}, {"frequency_cm-1": 338, "symmetry": "A1", "area_percent_of_strongest": 1, "kinetic_energy_and_motion": "S 91%; stretches Zn–S"}, {"frequency_cm-1": 338, "symmetry": "A1", "area_percent_of_strongest": 2, "kinetic_energy_and_motion": "S 91%; stretches Zn–S"}, {"frequency_cm-1": 339, "symmetry": "A1", "area_percent_of_strongest": "<1", "kinetic_energy_and_motion": "S 79%, Zn 21%; stretches Zn–S"}, {"frequency_cm-1": 340, "symmetry": "A1", "area_percent_of_strongest": "<1", "kinetic_energy_and_motion": "S 80%, Zn 20%; stretches Zn–S"}, {"frequency_cm-1": 341, "symmetry": "A1", "area_percent_of_strongest": "<1", "kinetic_energy_and_motion": "S 70%, Zn 30%; stretches Zn–S"}, {"frequency_cm-1": 342, "symmetry": "A1", "area_percent_of_strongest": 1, "kinetic_energy_and_motion": "S 71%, Zn 29%; stretches Zn–S"}], "optical_modes_by_where_symmetry_allows_them": {"Raman": "16E2", "Raman and infrared": "15A1 + 15E1", "neither Raman nor infrared": "16B1"}, "mean_electronic_permittivity": 5.43}, "measured": ["Measured on ZnS (F-43m): electronic permittivity 5.13.", "Measured on ZnS (phase not stated): electronic permittivity 5.2.", "Measured on ZnS (phase not stated): electronic permittivity 5.13."], "ground_state": {"method": "r²SCAN", "program": "dft", "energy_above_hull_meV_per_atom": 0, "magnetic_order": "none"}, "notes_on_the_results": {"notes": ["Its lines under 50 cm⁻¹ aren't counted among the strongest, in the shares or in the efficiencies. They lie close to the laser's own line, and their areas go nearly as the inverse square of an unsure frequency. As calculated, and in percent of the strongest line above 50 cm⁻¹, those areas are 2 at 18, 38 at 18, under 1 at 34, under 1 at 34, under 1 at 47 and 4 at 48 cm⁻¹.", "A spectrum might not resolve the strongest and the lines at 273.0, 273.3, 274.0 and 274.9 cm⁻¹. As one line, they would have an efficiency of 32.9 × 10⁻⁹ per cm and steradian, but only vibrations that symmetry makes equal count as one line here.", "With a least direct gap of only 2.71 eV in r²SCAN, the Raman strengths are rough, and in our test a gap of 1.2 eV gave ZnO the wrong strongest line. They grow fast as a gap narrows, so any error in the gap shows in them, and a laser of 2.33 eV that is near the real gap, or above it, gives other strengths, by resonance.", "The lowest frequency is too near zero to tell whether the crystal would distort, since for such a vibration a real one under 20 cm⁻¹ can't be told from an imaginary one.", "In its harmonic spectrum, by frozen waves, a mode at Γ or on the zone's boundary is too soft, beside the calculation's noise, to be sure of its frequency or that it's real."]}, "run_times": {"this_property": ["r²SCAN DFPT Γ-point phonons, permittivity and Born charges with their ground state (32 atoms, 49 k-points, further k-points of its own for the field's response): 5.9 min on 16 vCPUs (AMD EPYC).", "r²SCAN DFPT Raman tensors and χ⁽²⁾ with their ground state (32 atoms, 36 k-points, 121-point k-mesh for the density and further k-points of its own for the field's response): 23 min on 16 vCPUs (AMD EPYC).", "Together these used 7.6 vCPU-hours."]}}